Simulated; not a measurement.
{"formula": "RbC2AsO6", "space_group": "C2/c", "property": "band gap", "method": {"name": "HSE06, without phonons or spin–orbit coupling, but for the values that name the coupling", "program": "dft"}, "notes": ["HSE06's band edges were sought on its k-mesh, at points where the ground state's bands lie at or near their edges, and where its own levels pointed to a narrower gap. So a place that symmetry doesn't fix is usually taken from those bands, and is only rough.", "Coordinates of k are in the reciprocal axes of the conventional cell."], "caution": "The crystal's structure or ground state is in some doubt; see the notes after the results.", "values": {"band_gap_eV": 6.2, "gap_type": "indirect", "valence_top_at": "near k = (0.97, 0.01, −0.26)", "conduction_bottom_at": "Γ", "least_direct_gap_eV": 6.31, "least_direct_gap_at": "zone-boundary point k = (1, 0, 0)", "band_gap_with_spin_orbit_eV": 6.19}, "structure": {"cell": {"a": 10.533, "b": 7.923, "c": 9.019, "beta": 121.95}, "sites": [["Rb", "4e", 0, 0.0592, 0.25], ["As", "4e", 0, 0.5754, 0.25], ["C", "8f", 0.2186, 0.416, 0.3257], ["O", "8f", 0.0839, 0.4187, 0.1725], ["O", "8f", 0.172, 0.1589, 0.6538], ["O", "8f", 0.2904, -0.0042, 0.558]], "relaxed_in": "r²SCAN", "starting_structure": "a guess, made by putting other elements into a known structure and scaling its cell"}, "ground_state": {"method": "r²SCAN", "program": "dft", "energy_above_hull_meV_per_atom": 65, "band_gap_eV": 5.1, "magnetic_order": "none"}, "notes_on_the_results": {"notes": ["The gap with spin–orbit coupling is HSE06's, less the 0.01 eV that the coupling takes from the gap in r²SCAN on this structure.", "The remaining notes are on the crystal's structure and ground state.", "The crystal's relaxation moved far from the starting structure."], "on_the_method": {"known_error": "In our tests on 19 crystals other than halides to which it gave over 6 eV, HSE06 missed the measured gap, mostly an edge of absorption, by 0.65 eV on average, and was usually too narrow."}}, "run_times": {"this_property": ["HSE06 single point with band energies (20 atoms, 16 k-points, bands at 4 k-points): 16 s on 16 vCPUs (Intel Xeon).", "r²SCAN+SOC single point with band energies (20 atoms, 32 k-points, with a search for the band edges over many further k-points): 27 s on 16 vCPUs (Intel Xeon).", "Together these used 11 vCPU-minutes.", "Of these, the runs added for a study of the band edges with spin–orbit coupling (methods run: r²SCAN+SOC) used 7.2 vCPU-minutes.", "A calculation may also rest on runs that weren't added for it."]}}